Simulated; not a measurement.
{"fragment": "Ta(CH3)(NH)Cl2", "formula": "TaCH4NCl2", "face": "ε-TaN(10-11)", "about": "Part of a network of reactions for the thermal atomic layer deposition of TaN on itself. The slab was cut from the crystal at rev-vdW-DF2's lattice (a = 5.210, c = 2.913 Å), and is 9.2 Å thick, with its lowest 58% of atoms held and N outermost. In rev-vdW-DF2 it had the lowest surface energy of 12 endings with the film's own formula, of 4 low-index faces that aren't polar, each in its smallest cell. In rev-vdW-DF2's tests of this slab with Cl, CO and an adatom, a finer k-mesh than the energies' moved an energy of adsorption by up to 0.02 eV (0.7%), a wider cell (where the site was the same) by 0.006 eV (0.3%), and more held layers by 0.03 eV (1.1%), where the percentages are of those energies' mean size. Vibrations are taken on a rigid slab, so by the reduced mass the stretch of a bond to one of its N, other than H's, can be a quarter or more too low. The film is taken to be this form of the crystal, though it may grow in another, or be amorphous.", "method": "Plane-wave PAW DFT. rev-vdW-DF2 made the structures and vibrations, from starts that learned potentials proposed, and r²SCAN+rVV10, optB88-vdW and RPBE are single points on those structures. optB88-vdW is close kin to rev-vdW-DF2, so their agreement shows little, and RPBE has no dispersion, so it binds large fragments too weakly. A star marks what is adsorbed. Each fragment is alone in its cell on a clean face, where a film that grows is crowded and rough. Energies are electronic, with no zero-point energy unless they say so. The slab is Ta48N48, with its lowest 56 atoms held, in a cell of 1.12 nm² by 25 Å, with a dipole correction. Its k-mesh is 2×2 shifted for structures and 3×3 shifted for energies, which are extrapolated from a Gaussian smearing of 0.2 eV. Each energy had a search for lower electronic states. rev-vdW-DF2's also tested for a magnet, and the other methods have spin only where it found one. Free molecules and solids were relaxed in rev-vdW-DF2 too, in cells and meshes of their own, and each method has one cutoff for them and the slab. Atoms count as bonded within 1.22 times the sum of their covalent radii plus 0.1 Å, and hollows of different stacking aren't told apart. Wavenumbers are with the slab held still, so by the reduced mass the stretch of a bond to one of its atoms is too low, by up to about half where that atom is much the lighter.", "search": "The learned potential PET-MAD relaxed 112 starts, which were made by docking it at random sites. It then tried 96 changes to the lowest. Another learned potential relaxed 144 more starts. DFT relaxed 5 of the proposed structures.", "known_errors": ["Against 9 binding energies of H, O and small molecules on Ru, Rh and Ir, derived from measurements, the mean absolute error was 0.33 eV (29% of the mean size) in rev-vdW-DF2, 0.49 (43%) in r²SCAN+rVV10, 0.33 (29%) in optB88-vdW and 0.29 (25%) in RPBE. In rev-vdW-DF2, all of them were too strong. RPBE's error is mostly that of NH₃ and two alkanes, which it binds too weakly or not at all. In rev-vdW-DF2, 7 differences between them of over 0.2 eV (0.61 on average) were 25% off, and 100% had the right sign. So rev-vdW-DF2 missed our pass mark (0.2 eV and 25%, with differences under 50% off and 85% right in sign). Trends between faces are barely tested. No measured case had a halogen, a precursor or a large ligand, or was on Mo or a compound.", "In all 26 whole reactions that were checked against tabulated enthalpies (of metal halides, carbonyls and RuO₄), all four methods put the way from the gaseous precursor to the film too far uphill, by a mean 1.6 to 1.9 eV a molecule (47% to 57% of the mean size). Their spread doesn't show this error, and how it's shared among the steps is unknown.", "A random 75 early fragments were searched again, about three times as hard and from another seed. In rev-vdW-DF2 that found a state over 0.1 eV lower (3% of a mean formation energy) in 6 of them, by at most 0.8 eV. The larger ones among them had had about 50 to 65 starts on PET-MAD, where later ones have 112."], "first_starts_that_became_something_else_on_PET-MAD": {"Ta(CH3)(NH)Cl* + Cl*": 39, "Ta(NH)Cl2* + CH3*": 5, "Ta(CH3)(NH)* + 2 Cl*": 1}, "formation_energy_eV": {"reaction": "Ta(solid) + CH4(g) + 2 HCl(g) + NH3(g) → Ta(CH3)(NH)Cl2* + 2.5 H2(g)", "rev-vdW-DF2": -5.42, "r²SCAN+rVV10": -5.87, "optB88-vdW": -5.78, "RPBE": -3.91, "range": "1.96 eV, 37% of their mean size (0.45 eV without RPBE)", "signs": "agree"}, "in_rev-vdW-DF2": {"bonded": "Ta to 1 N and 4 Ta; Cl to 1 Ta; N to 2 Ta", "bonds_to_the_slab_Å": {"Ta1–N(s)": [2.26], "Ta1–Ta(s)": [2.92, 3.1, 3.34, 3.36], "Cl6–Ta(s)": [2.47], "N8–Ta(s)": [2.1, 2.33]}, "own_bonds_Å": {"Ta1–C2": 2.16, "C2–H3": 1.1, "C2–H4": 1.1, "C2–H5": 1.11, "Ta1–Cl6": 2.5, "Ta1–Cl7": 2.37, "Ta1–N8": 2.06, "N8–H9": 1.03}, "bader_charge_e": -0.78, "bader_charges_e": {"Ta1": 1.87, "C2": -0.43, "H3": 0.02, "H4": -0.02, "H5": 0.01, "Cl6": -0.61, "Cl7": -0.58, "N8": -1.42, "H9": 0.39}, "work_function_eV": {"clean": 4.28, "with_it": 4.93}, "d_band_centre_of_the_bonded_atoms_when_clean_eV": 0.9, "largest_move_of_a_slab_atom_Å": 0.2, "wavenumbers_cm-1": "56 75 98 103 120 126 145 198 220 261 290 296 317 479 535 549 581 667 804 907 1132 1356 1368 2886 2965 3007 3334", "poses_and_their_eV_above_it_on_the_structures_mesh": [["Ta to 1 N and 4 Ta; Cl to 1 Ta; N to 2 Ta", 0.0], ["Ta to 1 N and 4 Ta; C to 1 Ta; H to 1 Ta; N to 2 Ta", 0.06], ["Ta to 2 N and 4 Ta; Cl to 1 Ta; Cl to 2 Ta; N to 2 Ta", 0.45], ["Ta to 2 N and 4 Ta; C to 2 Ta; H to 1 Ta; Cl to 1 Ta; N to 2 Ta", 0.47]], "structure_Å": "Ta1 0.00 0.00 1.47; C2 1.89 0.76 2.19; H3 1.81 1.79 2.58; H4 2.74 0.68 1.49; H5 2.09 0.11 3.06; Cl6 -0.92 -2.28 1.92; Cl7 -0.82 0.46 3.65; N8 -1.36 1.43 0.89; H9 -2.04 1.78 1.58; Ta(s) 0.91 0.23 -1.30; Ta(s) -2.50 0.24 -0.76; Ta(s) -0.37 2.69 -0.47; Ta(s) -0.42 -2.35 -0.50; N(s) 1.27 -1.29 0.11"}, "doubts": ["Some of these results are doubtful; see the notes after them."], "notes_on_the_results": {"doubts": ["In DFT 1 of its 5 starts didn't stay whole, and the lowest of those became Ta(CH3)(NH)Cl* + Cl*, so this minimum may be a high and short-lived one, whose energy is no guide to how strongly the face binds it."]}, "run_times": ["a search for a fragment's poses with the learned potential PET-MAD (105 atoms): 868 s on 16 vCPUs (AMD EPYC).", "relaxations with a learned potential, and not DFT (105 atoms): 33 s on one shared H100.", "rev-vdW-DF2 relaxation of a slab, 6 runs (96 to 105 atoms): 72 to 1,032 s each on 16 vCPUs (AMD EPYC, Intel Xeon).", "rev-vdW-DF2 single point on a slab, with a search for lower electronic states, 4 runs (96 to 105 atoms): 51 to 1,028 s each on 16 vCPUs (AMD EPYC, Intel Xeon).", "r²SCAN+rVV10 single point on a slab, with a search for lower electronic states, 2 runs (96 to 105 atoms): 300 to 514 s each on 16 vCPUs (AMD EPYC, Intel Xeon).", "optB88-vdW single point on a slab, with a search for lower electronic states, 2 runs (96 to 105 atoms): 78 to 233 s each on 16 vCPUs (AMD EPYC, Intel Xeon).", "RPBE single point on a slab, with a search for lower electronic states, 2 runs (96 to 105 atoms): 123 to 153 s each on 16 vCPUs (AMD EPYC, Intel Xeon).", "rev-vdW-DF2 force constants of an adsorbate by finite differences in the DFT code, 2 runs (105 atoms): 1,047 to 1,175 s each on 16 vCPUs (AMD EPYC, Intel Xeon)."]}